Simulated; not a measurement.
{"title": "A matched pair for the selective deposition of Ru: Ru(dmbd)(CO)₃, with no inhibitor, on Ru(0001) and on nitrided HfO₂", "precursor": "Ru(dmbd)(CO)₃ [tricarbonyl(2,3-dimethylbutadiene)ruthenium]", "co-reactant": "H₂ [hydrogen]", "series": ["Selective deposition: each precursor, with no inhibitor, on two surfaces. The first is bare Ru(0001), and the second is aminated monoclinic HfO₂(001), with 3.8 bridging NH₂ and 3.8 bridging OH per nm²", "Selective deposition: Ru(dmbd)(CO)₃ [tricarbonyl(2,3-dimethylbutadiene)ruthenium], with no inhibitor, on two surfaces. The first is bare Ru(0001), and the second is each member in turn"], "method": "Plane-wave PAW DFT, on periodic slabs. Learned potentials quenched any glass and proposed the poses and paths, and r²SCAN+rVV10 refined the lowest, so it gives the structures, bond lengths and charges. The other functionals' energies are single points on those structures, with hybrids only where the slab has a gap. A lower pose or path may exist, and only a few sorts of first reaction were searched.", "known_errors": "Such calculations failed our test of whether they predict a measured selectivity. A kinetic rule, which we fixed beforehand, turned their energies into a call of growth on one surface, on the other, or with no selectivity. It was right for 22 of 50 published cases (44%), where always saying “no selectivity” is right for 25. Of the 25 selective cases it got 6 and had 3 backwards, and it called 9 of the other 25 selective. Where all the functionals agreed it was right for 19 of 38. On 24 further cases it got 11, as does that same guess. This tests the slabs, the energies and that rule together, and says nothing of any one energy's accuracy. The simpler comparisons of rates that are given here weren't tested themselves, and neither they nor the methods' agreement should be read as a forecast of whether or where a film grows. Each surface is one small, ideal patch, which is taken to stay as it is. A rate is that of the most reactive site that was found, however scarce, so a face with few such sites can seem as reactive as one with many. Steps, grain boundaries, dirt, later reactions, the precursor's decomposition in the gas and the growth of nuclei are left out, so a ratio of first steps' rates isn't a film's selectivity. This method's transition states missed our check against measurements: r²SCAN+rVV10 put 18 of 19, mostly of small molecules on silicon and metals, lower against the gas than experiments do, and was off by 0.38 eV on average (76% of their mean size, or 3.7 decades in a rate at 250 °C), and rev-vdW-DF2 by 0.30 eV (59%). A second check judged r²SCAN+rVV10's mean errors by pass marks that we fixed beforehand. Its measurements are mostly of small molecules, and its desorptions mostly of weakly bound ones, near 200 K. The 55 free-energy barriers to desorption from metals were 22% off, mostly too high, which passes, but is no better than guessing one value for all (rev-vdW-DF2 was 30% off, mostly too low, and misses). Without Au and Ag r²SCAN+rVV10's error is 32%, which would miss. The 31 on bare oxides and graphite were 18% off, which passes (rev-vdW-DF2 was 29% off, and misses). The 20 prefactors of desorption were 1.5 decades off, mostly too high, which only just passes, but is no better than guessing one value for all. The 16 free-energy barriers to a first reaction on metals were 26% off, mostly too low, which misses (rev-vdW-DF2 was 26% off, mostly too low, and misses). The 14 free-energy barriers to a layer's decomposition on metals were 51% off, mostly too high, which misses, and is no better than guessing one value for all (rev-vdW-DF2 was 50% off, and misses). The worst was four times too high, in a perfect layer that left its fragments no free site, and 3 more layers gave no value. The 10 chances that a precursor reacts at a collision were 4.2 decades off, too high in 8, which misses, and is no better than guessing one value for all (rev-vdW-DF2 was 4.0 decades off, too high in 8, and misses). About half of those references are our estimates from the dose that saturates a face, whereas the calculation is for its best site. The 12 chances that H₂ or CH₄ reacts at a collision with a metal were 1.6 decades off, too high in 12, which passes (rev-vdW-DF2 was 1.0 decades off, too high in 10, and passes). The 43 full layers' densities were 27% off, which misses. On metals the outcome was right for 42 of 43 molecules that react on heating, and 18 of 27 that leave whole, which misses. Another 5 of its slowest cases hadn't ended. No rate was checked for a precursor of Mo, Ru or Hf, on a native oxide, or for any precursor on a layer. The nitrided HfO₂ slab isn't in its lowest form. The values here count from the slab as it was prepared, unless they say otherwise. We didn't test whether a state has taken a lower form.", "definitions": "Energies are electronic ones, in eV, with no zero-point term. A binding energy, a top and a reaction energy count from the surface and the molecule apart, and are negative where they lie lower. A reaction's top is its highest saddle, or what stands in for one, and its products may lie higher still. Its barrier is that top above the whole molecule's bound state, as it's given. No barrier was searched between that state and the gas or a path's start, so the desorption barrier is taken as the binding's size. A reaction's values are those of the site where its path was followed, and its product may lie lower at another. A table of the fastest reaction's rates takes each method's own fastest at each temperature. A star marks what is bound to the surface, and ·H a molecule or ligand that has taken up a hydrogen.", "rates": {"about": "Rates are by transition-state theory, from each named method's energies on r²SCAN+rVV10's structures, with a value for each temperature. The spread is the range of the methods' logarithms. rev-vdW-DF2 and optB88-vdW are close kin, so their agreement shows little. Gases are ideal, with their translation, rigid rotation, symmetry number and spin. Calculated vibrations are r²SCAN+rVV10's harmonic ones, of the whole molecule and of the surface's light atoms that it engages. A small imaginary one counts as real, and any under 50 cm⁻¹ is raised to that. Estimated vibrations come from a rule of ours, which turns a gas's rigid motions into soft vibrations and is fitted to calculated ones, so their prefactors are only typical ones. On 919 calculated states, most of them outside that fit, it misses the free energy's thermal part by 12% on average (about 13-fold in a rate at 280 °C), and by far more with bulky ligands, so it's shifted to match a like calculated state where there is one. Every site is taken to cover 0.2 nm², to match the calculated one, to ignore its neighbours and to trap each molecule that strikes it while it's empty. Desorption follows from that by detailed balance. “At once” marks a constant over kT/h, about 10¹³ s⁻¹, where this theory fails and no spread is given. A reaction's rate is how fast an unreacted site is converted for good, if that were its only reaction. A product can fall back until its by-product leaves, or until a further step uses it up, which is assumed to take a second. Only the time that a site spends unreacted is counted, so a rate can exceed that step's. A reaction with no barrier, whose product lies below the bound molecule, is taken straight from the gas, with no wait as that molecule, so its rate is an upper limit. An H atom that splits off an arriving molecule on a metal is assumed not to return. The rate includes the wait for a molecule, so it can't exceed the collisions, and methods that all reach that limit may still differ on the barrier. Tunnelling, other conformers and a weakly bound molecule's free gliding are left out, so the spread isn't the whole error. These are single steps on an ideal face, and not rates of growth.", "celsius": [150, 250, 350], "pressures_Pa": {"precursor": 10, "co-reactant": 100}}, "surfaces": {"Ru(0001)": {"is": "bare Ru(0001)", "work_function_eV": {"r²SCAN+rVV10": 5.15}}, "nitrided HfO₂": {"is": "aminated monoclinic HfO₂(001), with 3.8 bridging NH₂ and 3.8 bridging OH per nm²", "slab's_band_edges_from_the_vacuum_eV": {"r²SCAN+rVV10": {"highest_filled": -6.02, "lowest_empty": -1.75}, "HSE06-D3(BJ)": {"highest_filled": -6.7, "lowest_empty": -1.33}}}}, "precursor_on_the_clean_surfaces": {"Ru(0001)": {"cell": "1.01 nm², 64 atoms before the gas, 3×3 k-points and 540 eV", "whole_molecule": {"held_by": "9 bonds between its C and the face's Ru, 3 bonds between its O and the face's Ru and 3 bonds between its Ru and the face's Ru", "shortest_distances_Å": {"its C to the face's Ru": 2.13, "its O to the face's Ru": 2.13, "its Ru to the face's Ru": 2.76}, "its_most_stretched_bond": "C–O, by 9%", "bader_charge_of_the_bound_molecule_e": -1.48, "binding_energy_eV": {"r²SCAN+rVV10": -4.14, "rev-vdW-DF2": -3.49, "optB88-vdW": -3.22, "spread": "0.92 eV (22%)"}, "vibrations": "calculated", "desorption": {"log10_prefactor_per_second_at_250_C": 20.8, "log10_rate_constant_per_second": {"r²SCAN+rVV10": [-28.4, -19.0, -12.6], "rev-vdW-DF2": [-20.7, -7.4], "optB88-vdW": [-17.4, -5.1]}}}, "fastest_reaction_by_r²SCAN+rVV10_at_250_C": {"equation": "Ru(dmbd)(CO)₃ → Ru(dmbd)(CO)₂* + CO*", "doubts": ["Some of these results are doubtful; see the notes after them."], "sort": "scission of its Ru–CO bond", "bader_charge_of_the_gas's_atoms_at_its_end_e": -1.04, "reaction_energy_eV": {"r²SCAN+rVV10": -4.6, "rev-vdW-DF2": -3.95, "optB88-vdW": -3.8, "spread": "0.80 eV (17%)"}, "vibrations": "calculated", "notes_on_the_results": {"doubts": ["No barrier was found on the path to its product, so its rate is an upper limit.", "Its reaction energy is that of a lower form of the product, to which no way was calculated."]}}, "log10_rate_of_the_fastest_reaction_per_site_per_second": {"r²SCAN+rVV10": [4.2, 4.1, 4.1], "rev-vdW-DF2": [4.2, 4.1, 4.1], "optB88-vdW": [4.2, 4.1, 4.1], "spread": [0.0, 0.0, 0.0]}, "other_reactions": [{"equation": "Ru(dmbd)(CO)₃ → C₉H₉O₃Ru* + H*, by C–H scission", "doubts": ["Some of these results are doubtful; see the notes after them."], "r²SCAN+rVV10": {"top_eV": -3.85, "reaction_energy_eV": -4.82}, "notes_on_the_results": {"doubts": ["In its product's settled form a further bond (Ru–C) is 43% longer than in the gas, and so has all but parted.", "Its reaction energy is that of a lower form of the product, to which no way was calculated."]}}]}, "nitrided HfO₂": {"cell": "1.06 nm², 128 atoms before the gas, 1×1 k-points and 540 eV", "doubts": ["Some of these results are doubtful; see the notes after them."], "whole_molecule": {"held_by": "no bond or hydrogen bond, going by distances", "shortest_distances_Å": {"its O to the face's Hf": 2.95}, "bader_charge_of_the_bound_molecule_e": -0.01, "binding_energy_eV": {"r²SCAN+rVV10": -0.89, "rev-vdW-DF2": -0.66, "optB88-vdW": -0.95, "HSE06-D3(BJ)": -1.0, "ωB97M-V": -0.96, "spread": "0.34 eV (38%)"}, "vibrations": "calculated", "desorption": {"log10_prefactor_per_second_at_250_C": 18.5, "log10_rate_constant_per_second": {"r²SCAN+rVV10": [9.2, 11.0, 12.2], "rev-vdW-DF2": [12.0, "at once", "at once"], "optB88-vdW": [8.5, 10.5, 11.8], "HSE06-D3(BJ)": [7.9, 10.0, 11.3], "ωB97M-V": [8.3, 10.3, 11.6], "spread": [4.1, null, null]}}}, "fastest_reaction_by_r²SCAN+rVV10_at_250_C": {"equation": "Ru(dmbd)(CO)₃ → Ru(dmbd)(CO)₂* + CO", "doubts": ["Some of these results are doubtful; see the notes after them."], "sort": "loss of its CO to the gas", "lengths_at_its_top_Å": {"Ru–C, parting": 2.78, "Ru–N, forming": 3.01}, "barrier_eV": {"rev-vdW-DF2": 1.7, "optB88-vdW": 1.65, "HSE06-D3(BJ)": 1.74, "ωB97M-V": 1.7}, "top_eV": {"r²SCAN+rVV10": 0.9, "rev-vdW-DF2": 1.04, "optB88-vdW": 0.7, "HSE06-D3(BJ)": 0.75, "ωB97M-V": 0.74, "spread": "0.34 eV (38%)"}, "reaction_energy_with_the_by_product_in_the_gas_eV": {"r²SCAN+rVV10": 0.55, "rev-vdW-DF2": 0.75, "optB88-vdW": 0.47, "HSE06-D3(BJ)": 0.4, "ωB97M-V": 0.25, "spread": "0.50 eV (91%)"}, "desorption_barrier_of_the_by_product_eV": {"r²SCAN+rVV10": 0.48, "rev-vdW-DF2": 0.4, "optB88-vdW": 0.47, "HSE06-D3(BJ)": 0.4, "ωB97M-V": 0.36, "spread": "0.12 eV (25%)"}, "vibrations": "calculated", "log10_prefactor_per_second_at_250_C": 13.8, "notes_on_the_results": {"doubts": ["Another proposed path, which might be lower, came to nothing in DFT."]}}, "log10_rate_of_the_fastest_reaction_per_site_per_second": {"rev-vdW-DF2": [-14.0, -11.5, -9.8], "optB88-vdW": [-9.9, -8.2, -7.0], "HSE06-D3(BJ)": [-10.5, -7.4], "ωB97M-V": [-10.4, -7.3]}, "other_reactions": [{"equation": "N–H* + Ru(dmbd)(CO)₃ → N–Ru(CO)₃(dmbd·H)*", "r²SCAN+rVV10": {"top_eV": 0.93, "reaction_energy_eV": 0.39}, "notes_on_the_results": {"doubts": ["At 250 °C its product mostly falls back."]}}, {"equation": "O–H* + Ru(dmbd)(CO)₃ → O–Ru(CO)₃(dmbd·H)*", "doubts": ["Some of these results are doubtful; see the notes after them."], "r²SCAN+rVV10": {"top_eV": 1.64, "reaction_energy_eV": -0.57}, "notes_on_the_results": {"doubts": ["On its path the molecule comes near its periodic image, so the values include that contact.", "A path with a saddle 0.19 eV lower was passed over, for its poorer product or its other stages."]}}], "notes_on_the_results": {"doubts": ["D3's coefficients for Ru switch near these structures, by a step of about 0.11 eV for each such atom, so HSE06-D3(BJ)'s values are less sure."]}}}, "co_reactant_on_the_clean_surface": {"Ru(0001)": {"cell": "1.01 nm², 64 atoms before the gas, 3×3 k-points and 510 eV", "doubts": ["Some of these results are doubtful; see the notes after them."], "whole_molecule": {"held_by": "2 bonds between its H and the face's Ru", "shortest_distances_Å": {"its H to the face's Ru": 1.7}, "its_most_stretched_bond": "H–H, by 28%", "bader_charge_of_the_bound_molecule_e": -0.07, "binding_energy_eV": {"r²SCAN+rVV10": -0.68, "rev-vdW-DF2": -0.51, "optB88-vdW": -0.43, "spread": "0.25 eV (37%)"}, "vibrations": "calculated", "desorption": {"log10_prefactor_per_second_at_250_C": 14.7, "log10_rate_constant_per_second": {"r²SCAN+rVV10": [7.1, 8.5, 9.5], "rev-vdW-DF2": [9.1, 10.2, 10.9], "optB88-vdW": [11.0, 11.6]}}}, "fastest_reaction_by_r²SCAN+rVV10_at_250_C": {"equation": "H₂ → H* + H*", "doubts": ["Some of these results are doubtful; see the notes after them."], "sort": "scission of its H–H bond", "lengths_at_its_top_Å": {"H–H, parting": 1.17}, "bader_charge_of_the_gas's_atoms_at_its_end_e": -0.56, "barrier_eV": {"r²SCAN+rVV10": 0.02, "rev-vdW-DF2": 0.03, "optB88-vdW": 0.04, "spread": "0.02 eV"}, "top_eV": {"r²SCAN+rVV10": -0.66, "rev-vdW-DF2": -0.48, "optB88-vdW": -0.38, "spread": "0.28 eV (42%)"}, "reaction_energy_eV": {"r²SCAN+rVV10": -1.38, "rev-vdW-DF2": -1.17, "optB88-vdW": -1.04, "spread": "0.34 eV (25%)"}, "vibrations": "calculated", "notes_on_the_results": {"doubts": ["By r²SCAN+rVV10 at 250 °C its H could return within a second, so its rate holds only if that H is carried off."]}}, "log10_rate_of_the_fastest_reaction_per_site_per_second": {"r²SCAN+rVV10": [6.3, 6.2, 6.2], "rev-vdW-DF2": [6.3, 6.2, 6.2], "optB88-vdW": [6.3, 6.2, 6.2], "spread": [0.0, 0.0, 0.0]}, "notes_on_the_results": {"doubts": ["The bound molecule has a bond far longer than in the gas (H–H, by 28%), so it's only loosely called whole."]}}}, "comparison": {"about": "These are calculated steps on ideal slabs, and no forecast of whether or where a film grows, even where the methods agree. A rule that we built on such steps called 22 of 50 published cases of selective deposition rightly (44%), where always saying “no selectivity” gets 25. What follows comes from the same states as the rates above. The precursor's uptake is how often an empty site gains it for at least a second. Where the bound molecule stays that long, every collision is assumed to count, less any that a calculated saddle before that state turns back. Otherwise it's the collisions times the chance of its likeliest reaction that leaves its central atom there. It has a range where a product can fall back or carry that atom off, or where the whole molecule, if it ignored its neighbours, would fill most sites but leaves within a second, as the further step that uses that state up takes a second or no time. Where r²SCAN+rVV10 has a by-product leave within that second, its calculated exit is the further step, and gives no range.", "log10_of_the_precursor's_uptake_on_Ru(0001)_over_that_on_nitrided HfO₂": {"rev-vdW-DF2": [18.2, 15.6, 13.9], "optB88-vdW": [14.1, 12.4, 11.1]}, "at_250_C": "By r²SCAN+rVV10, on Ru(0001) the precursor binds by 4.1 eV and stays, and is assumed to be taken up at every collision, which is an upper limit, as any barrier on its way in is left out. On nitrided HfO₂ the precursor is taken up by reacting (Ru(dmbd)(CO)₃ → Ru(dmbd)(CO)₂* + CO), at under 10^-10 s⁻¹. On nitrided HfO₂ that reaction may have an easier way than the one that is given, so the rate may be too low. Its calculated uptake is at least tenfold faster on Ru(0001) by all 3 methods."}}